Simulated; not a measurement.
{"formula": "Na2MgCo3O8", "space_group": "C2/m", "property": "relaxed structure and formation energy", "method": {"name": "r²SCAN+U (U = 2.3 eV on Co)", "program": "dft", "known_error": "On oxides and halides with a U in our tests, it missed measured formation enthalpies by 0.03 eV per atom and volumes by 1% on average. Its competing phases and elements may have used any of our builds. Put on one zero, their energies agreed within 0.13 meV per atom in nine of ten, but about one magnetic run in fifty ended in another state."}, "notes": ["A learned potential took the relaxation's first steps, and DFT finished it. No distortion of lower symmetry was looked for, except any that an order of spins or orbitals brings, so the crystal may be unstable against one.", "The hull is built from a list of measured and predicted phases of these elements, in the same method. Most of those were relaxed by a learned potential and then loosely by DFT, which in a few left the potential's cell as it was.", "The energies of the metals with a U, and of O₂, F₂ and Cl₂, each have a shift that is fitted to measured formation enthalpies.", "A label such as Na1 counts that element's sites, in the structure's order.", "The formation energy is relative to bcc Na, hcp Mg, Co's fitted energy and O₂'s fitted energy.", "Our list of phases has no other structure of this formula, so none was compared.", "In our tests on oxides, the gap in r²SCAN with a U missed measured ones by 0.5 eV on average, and was about as often too wide as too narrow.", "r²SCAN+U can choose the wrong magnetic order, or give one to a crystal that really has none."], "caution": "Some of these results are doubtful; see the notes after them.", "values": {"formation_energy_eV_per_atom": -1.494, "energy_above_hull_meV_per_atom": 49, "band_gap_eV": 1.74, "gap_is_direct": false, "least_direct_gap_eV": 1.81, "density_g_per_cm3": 4.05, "volume_Å3_per_atom": 10.99, "magnetic_order": "ferrimagnetic", "kind_of_order_is_decided_in_this_method": false, "net_moment_μB_per_formula_unit": 1.0, "dimensions_of_bonding": 3, "is_polar": false, "nearest_neighbours_Å": {"Co–O": 1.86, "Mg–O": 2.0, "Na–O": 2.33}, "neighbours": {"Na1": "6 O (2 at 2.38 and 4 at 2.44 Å)", "Na2": "6 O at 2.33 Å", "Mg": "6 O (2 at 2.00 and 4 at 2.02 Å) [MgO₆ octahedron, angles 81 to 99°]", "Co1 and Co2": "6 O at 1.86 to 1.92 Å [CoO₆ octahedron, angles 81 to 99°]", "O1": "2 Co at 1.86 Å, 1 Mg at 2.00 Å and 1 Na at 2.33 Å", "O2": "3 Co at 1.92 Å and 1 Na at 2.38 Å", "O3": "2 Co at 1.86 and 1.88 Å, 1 Mg at 2.02 Å and 2 Na at 2.33 and 2.44 Å"}, "shortest_distances_of_other_pairs_Å": {"Mg–Co": 2.85, "Co–Co": 2.85, "Na–Na": 2.87, "Na–Mg": 3.18, "Na–Co": 3.18}, "lowest_mixture_of_other_formulas": [{"formula": "Na2Co3O6", "space_group": "C2/m", "share_of_atoms": 0.393, "formation_energy_eV_per_atom": -1.41, "structure_is_from": "Alexandria"}, {"formula": "Na3Co4O8", "space_group": "Fmm2", "share_of_atoms": 0.357, "formation_energy_eV_per_atom": -1.446, "structure_is_from": "the Materials Project"}, {"formula": "Mg6CoO8", "space_group": "Fm-3m", "share_of_atoms": 0.179, "formation_energy_eV_per_atom": -2.65, "structure_is_by_analogy": true}, {"formula": "O2", "share_of_atoms": 0.071}], "energy_above_that_mixture_meV_per_atom": 49}, "structure": {"cell": {"a": 9.837, "b": 5.733, "c": 6.367, "beta": 121}, "sites": [["Na", "2a", 0, 0, 0], ["Na", "2b", 0, 0.5, 0], ["Mg", "2c", 0, 0, 0.5], ["Co", "2d", 0, 0.5, 0.5], ["Co", "4f", 0.25, 0.25, 0.5], ["O", "4i", 0.2373, 0, 0.6751], ["O", "4i", 0.2718, 0, 0.3183], ["O", "8j", 0.0294, 0.2666, 0.3203]], "relaxed_in": "r²SCAN+U (U = 2.3 eV on Co)", "before_relaxation": {"source": "a calculated one, made by putting other elements into a structure from the Materials Project or the Crystallography Open Database and relaxing it with the learned potential PET-OMat", "space_group": "C2/m", "cell": {"a": 9.929, "b": 5.79, "c": 6.436, "beta": 120.66}, "sites": [["Na", "2a", 0, 0, 0], ["Na", "2b", 0, 0.5, 0], ["Mg", "2c", 0, 0, 0.5], ["Co", "2d", 0, 0.5, 0.5], ["Co", "4f", 0.25, 0.25, 0.5], ["O", "4i", 0.2371, 0, 0.6741], ["O", "4i", 0.2733, 0, 0.321], ["O", "8j", 0.0307, 0.2672, 0.3216]]}}, "notes_on_the_results": {"notes": ["Through its 6 O, Na1 shares edges with 2 Na, 2 Mg and 4 Co, and corners with 6 Co. Through its 6 O, Na2 shares edges with 2 Na and 6 Co, and corners with 6 Mg. Through its 6 O, Mg shares edges with 2 Na and 6 Co, and corners with 6 Na. Through its 6 O, Co1 shares edges with 2 Na, 2 Mg and 4 Co, and corners with 6 Na. Through its 6 O, Co2 shares edges with 4 Na, 2 Mg and 4 Co.", "The magnetic order is undecided, since the lowest states are too close to rank with confidence.", "The gap depends on the order: in r²SCAN+U and on the same k-points, another state, with opposed spins and no net moment, has a gap that is 0.15 eV wider.", "Occupations of the d shells' natural orbitals, out of 1 for each spin, with U = 2.3 eV on Co: Co1, majority 1.00, 0.99 × 2, 0.56, 0.52 and minority 0.99 × 2, 0.50, 0.34, 0.18; Co2, majority 1.00, 0.99 × 2, 0.57, 0.53 and minority 0.99, 0.98, 0.51, 0.35, 0.18.", "The electrons with a U may settle in several states, and this is the lowest that a search found in this cell.", "The band gap runs from the top of the valence bands at the zone-boundary point k = (0.5, 0.5, −0.5) in the minority spin to the bottom of the conduction bands at the zone-boundary point k = (0.5, 0.5, −0.5) in the other. The least direct gap within one spin lies at the zone-boundary point k = (0.5, 0.5, −0.5). Here k is in the reciprocal axes of the conventional cell."]}, "run_times": {"relaxation_and_ground_state": ["r²SCAN+U single point, 22 runs: from 7 s (14 atoms, 36 k-points, light settings) to 52 s (14 atoms, 60 k-points, spin-polarised) on 4 vCPUs (Intel Xeon), summing to 9.9 min.", "r²SCAN+U single point, 11 runs (spin-polarised): from 12 s (28 atoms, 24 k-points, light settings) to 65 s (28 atoms, 60 k-points, light settings) on 16 vCPUs, summing to 5.1 min.", "r²SCAN+U search for the lowest filling of the orbitals, 3 runs (14 atoms, spin-polarised, light settings): from 29 s (3×3×3 k-mesh) to 7.2 min (16 k-points) on 4 vCPUs (Intel Xeon), summing to 10 min.", "r²SCAN+U relaxation, 4 runs (spin-polarised): from 6 s (14 atoms, 60 k-points, 5 steps) to 93 s (28 atoms, 144 k-points, 4 steps) on 16 vCPUs, summing to 2.5 min.", "r²SCAN+U single point, 2 runs (14 atoms, 60 k-points, spin-polarised): 51 s to 2.0 min each on 4 vCPUs (Intel Xeon).", "r²SCAN+U single point with band energies, 3 runs (14 atoms, 288 k-points, spin-polarised): from 13 s (bands at 30 k-points) to 27 s (bands at 45 k-points) on 16 vCPUs, summing to 58 s.", "Together these used 3.8 vCPU-hours."]}}